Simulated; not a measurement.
{"formula": "Ca2Fe5B4", "space_group": "Fmmm", "property": "magnetocrystalline anisotropy and orbital moments", "method": {"name": "r²SCAN with spin–orbit coupling, in the projected form, by second variation, summed by tetrahedra, without the spins' canting", "program": "dft", "known_error": "On 20 ferromagnetic metals in our tests, given their measured structures and orders, it had the measured easy direction for 16 and the anisotropy constant within a factor of two for 10, but another order can reverse its sign. r²SCAN has no unique form for spins that can tilt. On 60 random magnets with small cells, in the DFT code but with smearing, older PAW data and coarser k-meshes, the spin–orbit part in its multicollinear form, which we trust less, differed from the projected form's by a median of 21%, and had the other sign for 6."}, "notes": ["In the calculated order, spins are parallel out to 2.59 Å, and opposed in all of the Fe2–Fe3 pairs at 2.68 Å and in none of the Fe1–Fe2 pairs at 2.71 Å. An element's sites are numbered as they come in the structure. The real crystal's pattern can be another.", "The anisotropy field is 2K/M, the magnetic hardness is √(K/μ₀M²), and the bound on the energy product is for a coercivity as large as that field.", "The anisotropy is for 0 K, and includes the dipolar energy. We haven't tested the orbital moments against measurements.", "The remaining notes are on the crystal's structure and ground state.", "r²SCAN puts the magnetic metals Cr, Fe and Co too low in energy beside many of their compounds, so one that has been made can seem unstable, most of all where that element is among its competing phases.", "r²SCAN can give a metal moments that are too large, or that the real one lacks, and can choose the wrong order."], "caution": "The crystal's structure or ground state is in some doubt; see the notes after the results.", "structure": {"cell": {"a": 5.173, "b": 9.545, "c": 10.738}, "sites": [["Ca", "8i", 0, 0, 0.3485], ["Fe", "4a", 0, 0, 0], ["Fe", "8e", 0.25, 0.25, 0], ["Fe", "8f", 0.25, 0.25, 0.25], ["B", "16m", 0, 0.1651, 0.1327]], "relaxed_in": "r²SCAN", "starting_structure": "a calculated one from the Open Quantum Materials Database"}, "values": {"anisotropy_constant_MJ_per_m3": 0.43, "anisotropy_energy_meV_per_magnetic_atom": 0.071, "easy_axis": "c", "hard_axis": "a", "direction_is_clear_of_the_k_point_error": true, "anisotropy_field_T": 3.0, "magnetic_hardness_parameter": 2.04, "bound_on_the_energy_product_kJ_per_m3": 26, "spin_magnetisation_T": 0.36, "orbital_moments_μB": {"spins along c": {"Fe1": 0.063, "Fe2": 0.057, "Fe3": 0.033}, "spins along b": {"Fe1": 0.047, "Fe2": 0.027, "Fe3": 0.022}}}, "ground_state": {"method": "r²SCAN", "program": "dft", "energy_above_hull_meV_per_atom": 109, "magnetic_order": "ferrimagnetic", "kind_of_order_is_decided_in_this_method": false}, "notes_on_the_results": {"notes": ["Spin–orbit coupling is added to the collinear state by second variation. In r²SCAN the spin moments within atomic spheres are Fe1 2.28, Fe2 2.02, Fe3 −1.00 μB.", "The easiest direction is c. Spins along b cost 0.071 meV per magnetic atom more, and along a, the hardest, 0.136. The barrier between the first two is K = 0.43 MJ/m³, to within about 0.03 from the k-points and how they are summed.", "In meV per magnetic atom, the energy along b less that along c is made of +0.099 from spin–orbit coupling in second variation with smearing, +0.010 from removing the smearing and −0.038 from the dipolar fields between the atoms (without a sample's shape). Half the change in each element's spin–orbit energy is Ca +0.000, Fe +0.098, B +0.000. That splits what two elements cause together equally between them, and would add up to the first part if second order were exact.", "Orbital moments are means over a site's atoms, projected on orthogonalised (Löwdin) atomic orbitals, in second variation, and positive where parallel to the atom's spin.", "The dipolar part is summed over the spin density of the run without spin–orbit coupling. It leaves out each atom's field on itself, taking an atom to be all the points that lie nearest to it. With touching spheres as the atoms, it would be −0.035 meV per magnetic atom, in place of −0.038.", "In its projected form, r²SCAN sees the spin density only along the direction that is being tested, so a tilt of the spins away from that direction has no exchange field. Symmetry lets the spins cant when they lie along some of these directions. The projected form leaves out the energy of that canting, which can exceed the whole anisotropy, and reverse its sign.", "The finest k-mesh has 2,744 points. The directions' energies are summed on it by tetrahedra, which have no smearing but converge more slowly with the k-mesh. The density, the spin and orbital moments and the elements' shares have a Gaussian smearing of 0.1 eV. The PAW data and the cutoff, of 561 eV, are the defaults of the DFT code.", "The remaining notes are on the crystal's structure and ground state.", "The magnetic order is undecided, since the lowest states are too close to rank with confidence."]}, "run_times": {"this_property": ["r²SCAN single point (11 atoms, 7×7×7 k-mesh, spin-polarised): 42 s on 4 vCPUs (Intel Xeon).", "NumPy and SciPy, dipolar sum over the spin density: 7 s on 4 vCPUs (Intel Xeon).", "r²SCAN single point with force-theorem magnetic anisotropy, continued from the converged state (11 atoms, 7×7×7 k-mesh, 14×14×14 k-mesh for the non-self-consistent bands, spin-polarised): 6.5 min on 4 vCPUs (Intel Xeon).", "Together these used 29 vCPU-minutes."]}}